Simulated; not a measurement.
{"material": "TiSi₂ on CdSe(000-1)", "family": "semiconductors under one contact", "design": {"semiconductor": "CdSe", "face": "(000-1)", "contact": "TiSi2"}, "name": "TiSi₂ on CdSe(000-1)", "semiconductor": "CdSe", "semiconductor_face": "(000-1)", "contact": "TiSi2", "contact_structure": "C54", "contact_space_group": "Fddd", "spin": "none, so any magnetic order is left out", "terminating_element": null, "segregated_element": null, "method": "Periodic cells of alternating semiconductor and contact, each with two interfaces and its own orientation of the contact, which takes the strain. The learned potential PET-MAD chose each cell's endings and arrangement. Our DFT code then relaxed all but the semiconductor's middle in r²SCAN (PAW, 480 eV). A barrier joins r²SCAN's Fermi level to the bulk's HSE06 band edges through the electrostatic potential in that middle, with spin–orbit coupling in the valence edge. It is the named face's, and the interface energy is the mean of that face's and the opposite one's. The interface energy is against the bulk semiconductor and the strained contact, whose strain energy is the learned potential's, at the chemical potentials given, which are in the middle of any range that is left free, and against the pure element for any added atoms. That with no reservoir has each cell at the potentials that favour it least, of those that the two crystals allow. A relaxation has settled once its forces are under 0.12 eV/Å and the next step promises under 0.03 eV, or once they are under 0.35 eV/Å and two steps have gained under 0.03 eV.", "check_against_measurements": {"summary": "The calculated electron barriers were compared with 84 published values, for cleanly laid metals and a few silicides on 16 semiconductors, and their difference between two semiconductors under one contact was 0.42 eV off (root mean square), or 0.38 eV without two partly finished cases. Diamond, SiC, GaN and ZnO were then set aside, as their barriers had been 0.6 to 1.2 eV off in separate checks of changing the contact, and on the other eleven it was 0.30 eV off, against 0.58 eV for predicting none, with barriers that were 0.16 eV too low on average, and nearly 0.4 eV on ZnS, ZnTe and CdTe. The difference between two contacts on one III–V crystal was worse than predicting none, and so was that between two nitrides or other such compounds on Si or Ge. On Ge, counting a later comparison, six of the seven contacts that were calculated under 0.35 eV measure 0.49 to 0.60. The ordered alloys, InAs, GaSb, AlSb, AlP, BP, BAs, BeTe, CdSe, the polar faces of CdS, compound contacts on any of these but Si and Ge, hole barriers, interface energies and the effect of changing the face are unchecked.", "properties": {"electron barrier": {"bar": "missed, with an error in a change of 0.42 eV, against a bar of 0.40 and 1.50 for predicting no change, once two partly finished cases are counted", "least_change_taken_as_resolved": "0.45 eV"}}, "failed": {"a barrier's change between two contacts on one III–V crystal": "an error in a change of 0.22 eV, against a bar of 0.40 and 0.17 for predicting no change", "a barrier's change between two nitrides or other such compounds on Si or Ge": "an error in a change of 0.36 eV, against a bar of 0.40 and 0.26 for predicting no change"}}, "notes": ["on this polar face the barrier is rough, as the potential's slope in the semiconductor's middle is followed in a straight line to the face", "every interface is clean and at 0 K; the search lets the outer 3 to 4 Å of each crystal mix, which for a reactive metal can take up most or all of the contact, as that may be only 11 Å thick", "the search is short and can miss the lowest arrangement, and the barriers have no image lowering or band bending", "the k-mesh is shifted to leave out the zone's centre, so states at a band's very edge aren't sampled; a negative barrier means that the Fermi level lies in the band, and its size is rough", "VASP supplied the band edges' small steps from the k-mesh to the true extrema, and the spin–orbit shift", "the search could add or remove outer atoms, so the element that meets the contact needn't be the one that usually ends this face"], "caution": "Some of these results are doubtful; see the notes after them.", "electron_barrier_eV": 0.21, "hole_barrier_eV": 1.2, "hse06_band_gap_eV": 1.41, "interface_energy_J_per_m2": 0.76, "interface_energy_with_no_reservoir_J_per_m2": 1.66, "values_are": "means over the cells", "cells_without_a_result": 0, "barrier_standard_error_eV": 0.14, "barrier_standard_error_is": "from these cells' scatter", "chemical_potentials_against_the_elements_eV": {"Cd": -0.76, "Se": -0.76, "Ti": -0.79, "Si": -0.4}, "cells": [{"contact_face": "(010)", "contact_strains_percent": [5.0, 2.0], "area_angstrom2": 65.4, "formula": "Cd27Se32Si37Ti23", "electron_barrier_eV": 0.35, "hole_barrier_eV": 1.07, "interface_energy_J_per_m2": 0.68, "rough_electron_barrier_at_the_opposite_face_eV": -0.44, "k_mesh": [4, 4, 1], "largest_force_eV_per_angstrom": 0.115, "relaxation_settled": true, "thickest_mixed_layer_angstrom": 0.0, "contact_atoms": 60, "contact_atoms_over_3.6_angstrom_from_the_semiconductors": 42, "structure_from_the_learned_potential": {"lattice_angstrom": [[8.692, 0.0, 0.0], [4.346, 7.528, 0.0], [-2.553, 2.735, 40.949]], "species": ["Ti", "Ti", "Ti", "Si", "Si", "Si", "Si", "Si", "Ti", "Ti", "Ti", "Si", "Si", "Ti", "Se", "Se", "Se", "Se", "Cd", "Cd", "Cd", "Cd", "Se", "Se", "Se", "Se", "Cd", "Cd", "Cd", "Cd", "Se", "Se", "Se", "Se", "Cd", "Cd", "Cd", "Cd", "Se", "Se", "Se", "Se", "Cd", "Cd", "Cd", "Cd", "Se", "Se", "Se", "Se", "Cd", "Cd", "Cd", "Cd", "Se", "Se", "Se", "Se", "Cd", "Cd", "Cd", "Cd", "Se", "Se", "Se", "Se", "Cd", "Cd", "Cd", "Se", "Se", "Se", "Se", "Ti", "Ti", "Ti", "Ti", "Si", "Si", "Si", "Si", "Si", "Si", "Ti", "Ti", "Ti", "Si", "Si", "Si", "Si", "Si", "Si", "Ti", "Ti", "Ti", "Si", "Si", "Si", "Si", "Si", "Si", "Ti", "Ti", "Ti", "Si", "Si", "Si", "Si", "Si", "Si", "Ti", "Ti", "Ti", "Si", "Si", "Si", "Si", "Si", "Si"], "cartesian_positions_angstrom": [[7.746, 1.743, -15.924], [3.379, 4.339, -15.916], [7.737, 6.666, -15.916], [5.587, 0.49, -15.336], [9.86, 3.011, -15.24], [5.602, 5.468, -15.125], [7.77, 4.23, -14.748], [11.99, 6.836, -14.733], [1.226, 0.476, -14.028], [5.575, 2.905, -13.991], [9.899, 5.585, -13.915], [2.964, 2.882, -13.741], [3.829, 0.625, -13.771], [4.258, 5.3, -12.94], [9.523, 7.45, -12.049], [10.833, 4.187, -11.928], [6.149, 3.954, -11.885], [5.046, 7.4, -11.744], [8.66, 7.461, -9.484], [6.438, 3.696, -9.238], [8.713, 0.072, -9.154], [2.144, 3.806, -9.138], [6.465, 1.199, -8.451], [8.609, 5.013, -8.466], [2.264, 1.276, -8.456], [4.326, 5.06, -8.409], [6.519, 1.255, -5.757], [8.692, 5.018, -5.757], [2.173, 1.255, -5.757], [4.346, 5.018, -5.757], [0.0, 0.0, -4.877], [2.173, 3.764, -4.877], [4.346, 0.0, -4.877], [6.519, 3.764, -4.877], [0.0, 0.0, -2.212], [2.173, 3.764, -2.212], [4.346, 0.0, -2.212], [6.519, 3.764, -2.212], [6.519, 1.255, -1.332], [8.692, 5.018, -1.332], [2.173, 1.255, -1.332], [4.346, 5.018, -1.332], [6.519, 1.255, 1.332], [8.692, 5.018, 1.332], [2.173, 1.255, 1.332], [4.346, 5.018, 1.332], [0.0, 0.0, 2.212], [2.173, 3.764, 2.212], [4.346, 0.0, 2.212], [6.519, 3.764, 2.212], [0.0, 0.0, 4.877], [2.173, 3.764, 4.877], [4.346, 0.0, 4.877], [6.519, 3.764, 4.877], [6.519, 1.255, 5.757], [8.692, 5.018, 5.757], [2.173, 1.255, 5.757], [4.346, 5.018, 5.757], [6.474, 1.064, 8.429], [8.595, 5.274, 8.385], [2.314, 1.167, 8.425], [4.343, 5.069, 8.398], [10.774, 3.816, 9.016], [6.514, 3.698, 9.074], [4.366, 0.039, 9.592], [4.446, 7.508, 9.458], [10.66, 4.194, 11.522], [6.135, 3.734, 11.596], [4.671, 7.365, 12.107], [8.259, 5.107, 12.615], [6.899, 1.393, 12.761], [2.099, 1.836, 12.877], [4.14, 4.822, 12.913], [8.778, 2.939, 13.957], [3.044, 3.224, 14.861], [7.43, 5.679, 14.956], [7.283, 0.706, 15.08], [5.202, 6.975, 15.565], [9.671, 4.522, 15.7], [5.13, 1.978, 15.759], [7.326, 3.216, 16.062], [3.003, 0.689, 16.078], [11.764, 5.737, 16.144], [9.53, 1.951, 16.848], [9.537, 6.984, 16.875], [5.198, 4.476, 16.901], [3.001, 3.221, 17.615], [7.373, 5.725, 17.664], [7.361, 0.714, 17.728], [5.17, 1.973, 18.22], [9.545, 4.466, 18.201], [5.191, 6.977, 18.13], [7.366, 3.22, 18.885], [11.717, 5.725, 18.916], [3.007, 0.701, 18.899], [5.19, 4.47, 19.643], [9.535, 6.979, 19.627], [9.536, 1.956, 19.616], [3.013, 3.215, 20.243], [7.366, 5.724, 20.251], [7.361, 0.705, 20.266], [9.536, 4.469, 20.964], [5.187, 6.974, 20.96], [5.188, 1.968, 20.965], [11.704, 5.721, 21.685], [3.015, 0.705, 21.65], [7.366, 3.22, 21.679], [5.193, 4.472, 22.279], [9.535, 6.98, 22.279], [9.533, 1.959, 22.278], [7.395, 5.717, 23.013], [7.358, 0.706, 23.034], [2.994, 3.226, 22.985], [5.203, 6.976, 23.716], [5.182, 1.972, 23.723], [9.545, 4.477, 23.769], [11.676, 5.745, 24.276], [3.018, 0.727, 24.282], [7.397, 3.21, 24.257]]}, "structure_relaxed_in_r2scan": {"lattice_angstrom": [[8.692, 0.0, 0.0], [4.346, 7.528, 0.0], [-2.535, 2.741, 40.975]], "species": ["Ti", "Ti", "Ti", "Si", "Si", "Si", "Si", "Si", "Ti", "Ti", "Ti", "Si", "Si", "Ti", "Se", "Se", "Se", "Se", "Cd", "Cd", "Cd", "Cd", "Se", "Se", "Se", "Se", "Cd", "Cd", "Cd", "Cd", "Se", "Se", "Se", "Se", "Cd", "Cd", "Cd", "Cd", "Se", "Se", "Se", "Se", "Cd", "Cd", "Cd", "Cd", "Se", "Se", "Se", "Se", "Cd", "Cd", "Cd", "Cd", "Se", "Se", "Se", "Se", "Cd", "Cd", "Cd", "Cd", "Se", "Se", "Se", "Se", "Cd", "Cd", "Cd", "Se", "Se", "Se", "Se", "Ti", "Ti", "Ti", "Ti", "Si", "Si", "Si", "Si", "Si", "Si", "Ti", "Ti", "Ti", "Si", "Si", "Si", "Si", "Si", "Si", "Ti", "Ti", "Ti", "Si", "Si", "Si", "Si", "Si", "Si", "Ti", "Ti", "Ti", "Si", "Si", "Si", "Si", "Si", "Si", "Ti", "Ti", "Ti", "Si", "Si", "Si", "Si", "Si", "Si"], "cartesian_positions_angstrom": [[7.752, 1.732, -15.907], [3.374, 4.314, -15.885], [7.718, 6.673, -15.857], [5.602, 0.495, -15.328], [9.855, 3.004, -15.254], [5.574, 5.466, -15.119], [7.761, 4.195, -14.689], [11.989, 6.863, -14.684], [1.218, 0.51, -14.006], [5.565, 2.862, -13.982], [9.884, 5.625, -13.892], [2.951, 2.845, -13.737], [3.832, 0.613, -13.751], [4.246, 5.331, -12.896], [9.599, 7.534, -12.029], [10.807, 4.188, -11.942], [6.166, 3.965, -11.898], [5.073, 7.391, -11.716], [8.643, 7.454, -9.531], [6.444, 3.692, -9.274], [8.711, 0.064, -9.162], [2.143, 3.797, -9.189], [6.459, 1.192, -8.435], [8.611, 5.008, -8.452], [2.266, 1.276, -8.435], [4.325, 5.044, -8.391], [6.519, 1.255, -5.757], [8.692, 5.018, -5.757], [2.173, 1.255, -5.757], [4.346, 5.018, -5.757], [0.0, 0.0, -4.877], [2.173, 3.764, -4.877], [4.346, 0.0, -4.877], [6.519, 3.764, -4.877], [0.0, 0.0, -2.212], [2.173, 3.764, -2.212], [4.346, 0.0, -2.212], [6.519, 3.764, -2.212], [6.519, 1.255, -1.332], [8.692, 5.018, -1.332], [2.173, 1.255, -1.332], [4.346, 5.018, -1.332], [6.519, 1.255, 1.332], [8.692, 5.018, 1.332], [2.173, 1.255, 1.332], [4.346, 5.018, 1.332], [0.0, 0.0, 2.212], [2.173, 3.764, 2.212], [4.346, 0.0, 2.212], [6.519, 3.764, 2.212], [0.0, 0.0, 4.877], [2.173, 3.764, 4.877], [4.346, 0.0, 4.877], [6.519, 3.764, 4.877], [6.519, 1.255, 5.757], [8.692, 5.018, 5.757], [2.173, 1.255, 5.757], [4.346, 5.018, 5.757], [6.499, 1.061, 8.455], [8.586, 5.257, 8.4], [2.279, 1.156, 8.45], [4.334, 5.1, 8.419], [10.773, 3.81, 8.986], [6.5, 3.7, 9.054], [4.366, 0.04, 9.563], [4.441, 7.513, 9.515], [10.564, 4.179, 11.506], [6.132, 3.757, 11.597], [4.704, 7.35, 12.275], [8.215, 5.157, 12.595], [6.885, 1.418, 12.727], [2.108, 1.857, 12.884], [4.064, 4.78, 12.855], [8.745, 2.956, 13.912], [3.043, 3.244, 14.835], [7.452, 5.675, 14.948], [7.303, 0.696, 15.025], [5.209, 6.975, 15.42], [9.684, 4.542, 15.645], [5.13, 1.934, 15.716], [7.326, 3.206, 16.034], [3.009, 0.664, 16.101], [11.767, 5.732, 16.158], [9.555, 1.95, 16.827], [9.542, 6.962, 16.858], [5.214, 4.459, 16.872], [3.015, 3.224, 17.606], [7.378, 5.728, 17.667], [7.366, 0.723, 17.682], [5.18, 1.971, 18.2], [9.551, 4.455, 18.176], [5.2, 6.968, 18.107], [7.366, 3.216, 18.874], [11.724, 5.727, 18.901], [3.01, 0.696, 18.894], [5.196, 4.468, 19.632], [9.539, 6.983, 19.614], [9.536, 1.946, 19.604], [3.013, 3.214, 20.272], [7.365, 5.72, 20.276], [7.366, 0.7, 20.283], [9.54, 4.467, 21.015], [5.193, 6.983, 21.005], [5.199, 1.962, 20.981], [11.712, 5.729, 21.679], [3.024, 0.707, 21.656], [7.363, 3.215, 21.674], [5.2, 4.47, 22.322], [9.548, 6.986, 22.33], [9.529, 1.945, 22.325], [7.396, 5.727, 23.034], [7.361, 0.696, 23.052], [2.998, 3.215, 23.018], [5.21, 6.981, 23.784], [5.19, 1.968, 23.771], [9.552, 4.479, 23.858], [11.684, 5.727, 24.309], [3.025, 0.734, 24.313], [7.393, 3.213, 24.281]]}}, {"contact_face": "(001)", "contact_strains_percent": [5.6, 5.0], "area_angstrom2": 65.4, "formula": "Cd28Se34Si37Ti22", "electron_barrier_eV": 0.07, "hole_barrier_eV": 1.34, "interface_energy_J_per_m2": 0.83, "rough_electron_barrier_at_the_opposite_face_eV": -0.39, "k_mesh": [4, 4, 1], "largest_force_eV_per_angstrom": 0.083, "relaxation_settled": true, "thickest_mixed_layer_angstrom": 0.5, "contact_atoms": 59, "contact_atoms_over_3.6_angstrom_from_the_semiconductors": 36, "structure_from_the_learned_potential": {"lattice_angstrom": [[8.692, 0.0, 0.0], [4.346, 7.528, 0.0], [-2.997, 0.216, 41.591]], "species": ["Si", "Si", "Si", "Si", "Ti", "Ti", "Ti", "Si", "Si", "Si", "Ti", "Se", "Si", "Ti", "Ti", "Si", "Si", "Ti", "Se", "Se", "Se", "Se", "Cd", "Cd", "Cd", "Cd", "Se", "Se", "Se", "Se", "Cd", "Cd", "Cd", "Cd", "Se", "Se", "Se", "Se", "Cd", "Cd", "Cd", "Cd", "Se", "Se", "Se", "Se", "Cd", "Cd", "Cd", "Cd", "Se", "Se", "Se", "Se", "Cd", "Cd", "Cd", "Cd", "Se", "Se", "Se", "Se", "Cd", "Cd", "Cd", "Cd", "Se", "Se", "Se", "Se", "Cd", "Cd", "Cd", "Cd", "Se", "Se", "Se", "Se", "Si", "Se", "Ti", "Ti", "Ti", "Si", "Si", "Ti", "Ti", "Ti", "Si", "Si", "Si", "Si", "Si", "Si", "Ti", "Ti", "Ti", "Si", "Si", "Si", "Si", "Si", "Si", "Ti", "Ti", "Ti", "Si", "Si", "Si", "Si", "Si", "Si", "Ti", "Ti", "Ti", "Si", "Si", "Si", "Si", "Si", "Si"], "cartesian_positions_angstrom": [[4.137, 3.552, -15.964], [8.511, 0.99, -15.951], [6.851, 3.41, -16.055], [11.425, 5.885, -15.916], [5.572, 5.915, -15.878], [10.003, 3.409, -15.877], [5.454, 1.004, -15.849], [2.599, 0.752, -15.749], [8.406, 6.074, -15.775], [8.199, 4.121, -14.145], [5.599, 3.306, -13.846], [6.937, 0.969, -13.784], [4.114, 5.717, -13.755], [9.701, 1.547, -13.762], [10.118, 5.934, -13.722], [2.877, 3.583, -13.724], [3.789, 1.346, -13.651], [6.882, 6.316, -13.377], [5.003, 7.267, -11.964], [8.75, 7.267, -11.946], [6.567, 4.208, -11.792], [9.997, 3.704, -11.946], [2.126, 3.748, -9.371], [4.428, 7.471, -9.283], [6.498, 3.806, -9.174], [8.74, 7.542, -9.188], [6.603, 1.256, -8.487], [8.702, 5.038, -8.403], [2.206, 1.268, -8.455], [4.262, 4.987, -8.439], [6.519, 1.255, -5.757], [8.692, 5.018, -5.757], [2.173, 1.255, -5.757], [4.346, 5.018, -5.757], [0.0, 0.0, -4.877], [2.173, 3.764, -4.877], [4.346, 0.0, -4.877], [6.519, 3.764, -4.877], [0.0, 0.0, -2.212], [2.173, 3.764, -2.212], [4.346, 0.0, -2.212], [6.519, 3.764, -2.212], [6.519, 1.255, -1.332], [8.692, 5.018, -1.332], [2.173, 1.255, -1.332], [4.346, 5.018, -1.332], [6.519, 1.255, 1.332], [8.692, 5.018, 1.332], [2.173, 1.255, 1.332], [4.346, 5.018, 1.332], [0.0, 0.0, 2.212], [2.173, 3.764, 2.212], [4.346, 0.0, 2.212], [6.519, 3.764, 2.212], [0.0, 0.0, 4.877], [2.173, 3.764, 4.877], [4.346, 0.0, 4.877], [6.519, 3.764, 4.877], [6.519, 1.255, 5.757], [8.692, 5.018, 5.757], [2.173, 1.255, 5.757], [4.346, 5.018, 5.757], [6.479, 1.195, 8.411], [8.661, 5.053, 8.37], [2.147, 1.251, 8.424], [4.398, 5.019, 8.428], [10.859, 3.794, 9.228], [6.555, 3.72, 9.303], [4.308, -0.005, 9.36], [8.664, 0.006, 9.364], [7.048, 4.577, 11.777], [8.942, 6.539, 11.879], [10.754, 4.184, 11.837], [12.702, 7.506, 12.006], [4.502, 4.997, 12.66], [1.455, 1.817, 13.007], [6.087, 0.744, 13.151], [7.118, 3.962, 14.772], [2.522, 0.626, 14.798], [10.666, 4.919, 15.122], [9.237, 7.276, 15.173], [4.683, 4.832, 15.23], [9.12, 2.554, 15.307], [4.389, 2.267, 15.579], [4.673, 7.421, 15.669], [11.256, 6.166, 17.317], [6.93, 3.693, 17.316], [2.495, 1.173, 17.322], [5.492, 1.019, 17.33], [8.309, 1.321, 17.42], [8.368, 6.187, 17.388], [5.499, 6.045, 17.41], [4.01, 3.669, 17.446], [9.738, 3.713, 17.436], [6.907, 6.177, 19.467], [6.872, 1.152, 19.461], [2.531, 3.687, 19.464], [8.315, 3.663, 19.472], [3.995, 6.173, 19.437], [3.992, 1.132, 19.416], [1.112, 1.16, 19.452], [5.479, 3.651, 19.439], [9.79, 6.211, 19.437], [9.067, 4.927, 21.532], [4.717, 7.428, 21.545], [4.724, 2.408, 21.516], [7.615, 7.458, 21.529], [7.617, 2.423, 21.536], [3.281, 4.933, 21.534], [1.803, 2.411, 21.532], [6.182, 4.894, 21.53], [10.523, 7.407, 21.543], [9.058, 7.451, 23.623], [9.055, 2.36, 23.641], [4.741, 4.967, 23.617], [10.535, 4.984, 23.589], [6.211, 7.369, 23.646], [6.198, 2.435, 23.583], [3.252, 2.315, 23.562], [7.578, 4.965, 23.618], [11.922, 7.458, 23.633]]}, "structure_relaxed_in_r2scan": {"lattice_angstrom": [[8.692, 0.0, 0.0], [4.346, 7.528, 0.0], [-3.088, 0.225, 41.614]], "species": ["Si", "Si", "Si", "Si", "Ti", "Ti", "Ti", "Si", "Si", "Si", "Ti", "Se", "Si", "Ti", "Ti", "Si", "Si", "Ti", "Se", "Se", "Se", "Se", "Cd", "Cd", "Cd", "Cd", "Se", "Se", "Se", "Se", "Cd", "Cd", "Cd", "Cd", "Se", "Se", "Se", "Se", "Cd", "Cd", "Cd", "Cd", "Se", "Se", "Se", "Se", "Cd", "Cd", "Cd", "Cd", "Se", "Se", "Se", "Se", "Cd", "Cd", "Cd", "Cd", "Se", "Se", "Se", "Se", "Cd", "Cd", "Cd", "Cd", "Se", "Se", "Se", "Se", "Cd", "Cd", "Cd", "Cd", "Se", "Se", "Se", "Se", "Si", "Se", "Ti", "Ti", "Ti", "Si", "Si", "Ti", "Ti", "Ti", "Si", "Si", "Si", "Si", "Si", "Si", "Ti", "Ti", "Ti", "Si", "Si", "Si", "Si", "Si", "Si", "Ti", "Ti", "Ti", "Si", "Si", "Si", "Si", "Si", "Si", "Ti", "Ti", "Ti", "Si", "Si", "Si", "Si", "Si", "Si"], "cartesian_positions_angstrom": [[4.113, 3.583, -15.938], [8.594, 0.918, -15.955], [6.603, 3.354, -16.194], [11.469, 5.876, -15.916], [5.676, 5.902, -15.842], [10.153, 3.372, -15.879], [5.466, 0.987, -15.876], [2.639, 0.828, -15.799], [8.385, 6.333, -15.814], [8.13, 4.307, -14.597], [5.648, 3.298, -13.86], [6.934, 0.939, -13.802], [4.162, 5.679, -13.795], [9.763, 1.508, -13.805], [10.143, 5.94, -13.717], [2.916, 3.561, -13.669], [3.795, 1.339, -13.656], [6.892, 6.254, -13.289], [4.96, 7.227, -11.96], [8.787, 7.278, -11.934], [6.561, 4.172, -11.766], [9.97, 3.698, -11.946], [2.111, 3.744, -9.428], [4.418, 7.474, -9.296], [6.455, 3.804, -9.176], [8.72, 7.514, -9.182], [6.584, 1.248, -8.464], [8.679, 5.01, -8.384], [2.198, 1.267, -8.438], [4.224, 4.991, -8.414], [6.519, 1.255, -5.757], [8.692, 5.018, -5.757], [2.173, 1.255, -5.757], [4.346, 5.018, -5.757], [0.0, 0.0, -4.877], [2.173, 3.764, -4.877], [4.346, 0.0, -4.877], [6.519, 3.764, -4.877], [0.0, 0.0, -2.212], [2.173, 3.764, -2.212], [4.346, 0.0, -2.212], [6.519, 3.764, -2.212], [6.519, 1.255, -1.332], [8.692, 5.018, -1.332], [2.173, 1.255, -1.332], [4.346, 5.018, -1.332], [6.519, 1.255, 1.332], [8.692, 5.018, 1.332], [2.173, 1.255, 1.332], [4.346, 5.018, 1.332], [0.0, 0.0, 2.212], [2.173, 3.764, 2.212], [4.346, 0.0, 2.212], [6.519, 3.764, 2.212], [0.0, 0.0, 4.877], [2.173, 3.764, 4.877], [4.346, 0.0, 4.877], [6.519, 3.764, 4.877], [6.519, 1.255, 5.757], [8.692, 5.018, 5.757], [2.173, 1.255, 5.757], [4.346, 5.018, 5.757], [6.495, 1.216, 8.427], [8.65, 5.059, 8.382], [2.132, 1.268, 8.449], [4.408, 5.024, 8.448], [10.856, 3.816, 9.233], [6.565, 3.726, 9.32], [4.31, 0.014, 9.324], [8.667, 0.008, 9.364], [7.145, 4.534, 11.85], [8.971, 6.617, 11.874], [10.785, 4.2, 11.873], [12.662, 7.477, 12.04], [4.566, 4.968, 12.606], [1.451, 1.816, 12.951], [6.095, 0.824, 13.144], [7.179, 4.102, 14.774], [2.566, 0.769, 14.765], [10.703, 4.95, 15.045], [9.217, 7.247, 15.166], [4.686, 4.824, 15.198], [9.148, 2.52, 15.325], [4.392, 2.283, 15.571], [4.76, 7.398, 15.672], [11.244, 6.147, 17.3], [6.927, 3.661, 17.286], [2.481, 1.178, 17.306], [5.46, 0.996, 17.308], [8.326, 1.317, 17.392], [8.372, 6.224, 17.39], [5.464, 6.0, 17.413], [3.997, 3.714, 17.43], [9.74, 3.642, 17.433], [6.908, 6.133, 19.461], [6.87, 1.132, 19.439], [2.537, 3.669, 19.46], [8.313, 3.628, 19.451], [3.996, 6.133, 19.432], [4.006, 1.125, 19.388], [1.073, 1.129, 19.433], [5.453, 3.666, 19.422], [9.776, 6.191, 19.429], [9.057, 4.906, 21.544], [4.706, 7.422, 21.551], [4.724, 2.381, 21.505], [7.609, 7.467, 21.502], [7.59, 2.412, 21.531], [3.28, 4.935, 21.561], [1.768, 2.395, 21.512], [6.158, 4.848, 21.536], [10.532, 7.37, 21.528], [9.056, 7.426, 23.618], [9.039, 2.38, 23.628], [4.742, 4.953, 23.697], [10.537, 4.98, 23.604], [6.24, 7.309, 23.623], [6.175, 2.41, 23.607], [3.204, 2.204, 23.51], [7.549, 4.973, 23.63], [11.903, 7.48, 23.644]]}}], "notes_on_the_results": {"notes": ["in cells 1 and 2 the two interfaces together are rich in the semiconductor's anions, as the search could choose among a face's endings and add atoms; a real contact with fewer to draw on could have another barrier", "at electron barriers under 0.16 eV the Fermi level is inside r²SCAN's own conduction band, whose electrons may hold the barrier up", "the search could add or remove atoms at the chemical potentials given, as if from a reservoir, and the interface energy includes what that gained; had the two crystals been their only source, with pure elements left over, the same cells would give 1.66 J/m², or less if those elements reacted in turn", "the calculated gap is 0.2 to 0.4 eV narrower than the measured one"]}, "run_times": ["structure search with the learned potential PET-MAD, 2 runs (119 to 121 atoms): 416 to 458 s each on 16 vCPUs (Intel Xeon).", "r²SCAN relaxation in our DFT code, 2 runs (119 to 121 atoms): 279 to 328 s each on 16 vCPUs (AMD EPYC, Intel Xeon).", "r²SCAN single point in our DFT code (119 atoms): 868 s on 16 vCPUs (Intel Xeon).", "r²SCAN single point in our DFT code (121 atoms): 258 s on 16 vCPUs (AMD EPYC)."]}